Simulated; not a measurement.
{"series": "Capture at the (+4/+3) level of defects on a site of O in wurtzite ZnO", "what_changes": "the atom that is put in", "about": "These values are gathered from the members' own records, and the series may have further members that aren't given here. A pair of members is compared in the methods that have both. The methods disagree on it if two put it in opposite orders, each by more than any stated margin, and it's otherwise too close to tell if one is within that margin. Signs are counted likewise. A percentage is null where the mean size is within the margin. Agreement between methods doesn't show that they're right.", "quantities": [{"quantity": "the level above the valence band, in eV", "methods_and_checks": ["DFT, in supercells of 120 to 224 sites, with the screened hybrid HSE06, r²SCAN with 1/ε∞ of exact exchange (DD-r²SCAN), the middle-range hybrid HISS and plain r²SCAN. Each has its own band edges and its own curves, along the line between the two charges' minima. A small v is a vacancy. HSE06's levels passed their lab check, missing 55 measured ones, mostly in Si, Ge and GaN, by 0.13 eV on average (10% of the gap), while HISS's and r²SCAN's failed it. HSE06's differences within a host missed by 0.14 eV, nearly their own mean size, its only three in oxides were about 0.4 eV too shallow, and no gate oxide or silicon nitride was checked."], "members": [{"member": "C_O", "note": "+3 is never the stable charge. Its own record has further notes. The search for starts, in HSE06 or r²SCAN, met a state well under its own lowest C_O(+4), at this charge or another, in which the host had rearranged further or another defect had formed. That state wasn't taken as a start.", "HSE06": 1.33, "DD-r²SCAN": 1.81, "HISS": 1.95, "r²SCAN": 0.33}, {"member": "P_O", "note": "+4 is never the stable charge. Its own record has further notes. In P_O(+4), P has left its site. In P_O(+3), P has left its site. It's outside the gap in r²SCAN.", "HSE06": 0.84, "DD-r²SCAN": 1.37, "HISS": 1.34, "r²SCAN": -0.08}, {"member": "As_O", "note": "+4 is never the stable charge. Its own record has further notes. In As_O(+4), As has left its site. In As_O(+3), As has left its site. It's outside the gap in r²SCAN. The search for starts, in HSE06 or r²SCAN, met a state well under its own lowest As_O(+4), at this charge or another, in which the host had rearranged further or another defect had formed. That state wasn't taken as a start. The search for starts, in HSE06 or r²SCAN, met a state well under its own lowest As_O(+3), at this charge or another, in which the host had rearranged further or another defect had formed. That state wasn't taken as a start.", "DD-r²SCAN": 0.92, "HISS": 0.91, "r²SCAN": -0.35}, {"member": "Te_O", "note": "+3 is never the stable charge. Its own record has further notes. It's outside the gap in r²SCAN. The search for starts, in HSE06 or r²SCAN, met a state well under its own lowest Te_O(+4), at this charge or another, in which the host had rearranged further or another defect had formed. That state wasn't taken as a start.", "DD-r²SCAN": 0.8, "HISS": 0.95, "r²SCAN": -0.6}]}, {"quantity": "the mean of the two charges' relaxation energies, in eV", "methods_and_checks": ["DFT, in supercells of 120 to 224 sites, with the screened hybrid HSE06, r²SCAN with 1/ε∞ of exact exchange (DD-r²SCAN), the middle-range hybrid HISS and plain r²SCAN. Each has its own band edges and its own curves, along the line between the two charges' minima. A small v is a vacancy. These missed their lab check: 20 in HSE06, mostly in GaN, were too large by 0.17 eV on average (53% of their mean), as an offset and not a factor, though changes within a host were good to 28%."], "members": [{"member": "C_O", "note": "+3 is never the stable charge. Its own record has further notes. HSE06's, DD-r²SCAN's, HISS's and r²SCAN's rest on an extended curve.", "HSE06": 1.15, "DD-r²SCAN": 1.17, "r²SCAN": 1.0}, {"member": "P_O", "note": "+4 is never the stable charge. Its own record has further notes. In P_O(+4), P has left its site. In P_O(+3), P has left its site.", "HSE06": 1.08, "DD-r²SCAN": 1.16, "HISS": 1.25, "r²SCAN": 0.9}, {"member": "As_O", "note": "+4 is never the stable charge. Its own record has further notes. In As_O(+4), As has left its site. In As_O(+3), As has left its site. r²SCAN's rests on an extended curve.", "HSE06": 0.92, "DD-r²SCAN": 0.98, "HISS": 1.02, "r²SCAN": 0.79}, {"member": "Te_O", "note": "+3 is never the stable charge. Its own record has further notes. r²SCAN's rests on an extended curve.", "HSE06": 1.53, "DD-r²SCAN": 1.65, "HISS": 1.81}]}, {"quantity": "the classical barrier to capturing an electron, in eV, where the level is in the gap and the curves give one under 2.5", "methods_and_checks": ["DFT, in supercells of 120 to 224 sites, with the screened hybrid HSE06, r²SCAN with 1/ε∞ of exact exchange (DD-r²SCAN), the middle-range hybrid HISS and plain r²SCAN. Each has its own band edges and its own curves, along the line between the two charges' minima. A small v is a vacancy. These missed their lab check: half of 16 in HSE06 were 0.12 to 2.3 eV where the measured activation energy is under 0.09, so a high one doesn't show that the real capture is slow."], "members": [{"member": "C_O", "note": "+3 is never the stable charge. Its own record has further notes. HSE06's, DD-r²SCAN's, HISS's and r²SCAN's rest on an extended curve.", "HSE06": 0.0, "DD-r²SCAN": 0.07, "HISS": 0.04, "r²SCAN": 0.0}, {"member": "P_O", "note": "+4 is never the stable charge. Its own record has further notes. In P_O(+4), P has left its site. In P_O(+3), P has left its site. HSE06's, DD-r²SCAN's and HISS's rest on an extended curve."}, {"member": "As_O", "note": "+4 is never the stable charge. Its own record has further notes. In As_O(+4), As has left its site. In As_O(+3), As has left its site. HSE06's, DD-r²SCAN's and HISS's rest on an extended curve."}, {"member": "Te_O", "note": "+3 is never the stable charge. Its own record has further notes. HSE06's and DD-r²SCAN's rest on an extended curve."}]}, {"quantity": "the classical barrier to capturing a hole, in eV, where the level is in the gap and the curves give one under 2.5", "methods_and_checks": ["DFT, in supercells of 120 to 224 sites, with the screened hybrid HSE06, r²SCAN with 1/ε∞ of exact exchange (DD-r²SCAN), the middle-range hybrid HISS and plain r²SCAN. Each has its own band edges and its own curves, along the line between the two charges' minima. A small v is a vacancy. These missed their lab check: half of 16 in HSE06 were 0.12 to 2.3 eV where the measured activation energy is under 0.09, so a high one doesn't show that the real capture is slow."], "members": [{"member": "C_O", "note": "+3 is never the stable charge. Its own record has further notes.", "HSE06": 0.01, "DD-r²SCAN": 0.08, "HISS": 0.08}, {"member": "P_O", "note": "+4 is never the stable charge. Its own record has further notes. In P_O(+4), P has left its site. In P_O(+3), P has left its site.", "HSE06": 0.02, "DD-r²SCAN": 0.02, "HISS": 0.0}, {"member": "As_O", "note": "+4 is never the stable charge. Its own record has further notes. In As_O(+4), As has left its site. In As_O(+3), As has left its site.", "HSE06": 0.06, "DD-r²SCAN": 0.0, "HISS": 0.0}, {"member": "Te_O", "note": "+3 is never the stable charge. Its own record has further notes."}]}]}